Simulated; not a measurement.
{"formula": "K2CuAsBr6", "space_group": "Fm-3m", "property": "band gap", "method": {"name": "HSE06, without phonons or spin–orbit coupling, but for the values that name the coupling", "program": "dft", "known_error": "In our tests on 80 compounds of Cu or Ag, HSE06 missed the measured gap by 0.35 eV on average, and was usually too narrow."}, "notes": ["HSE06's band edges were sought on its k-mesh, at points where the ground state's bands lie at or near their edges, and where its own levels pointed to a narrower gap. So a place that symmetry doesn't fix is usually taken from those bands, and is only rough.", "Coordinates of k are in the reciprocal axes of the conventional cell.", "The remaining notes are on the crystal's structure and ground state.", "r²SCAN binds monovalent Cu in halides too weakly against divalent Cu and the metal, by 0.3 to 0.5 eV for each Cu atom in our tests against measurement. So it makes the real CuCl, CuBr and CuI unstable, and halides with less Cu too stable."], "values": {"band_gap_eV": 0.92, "gap_type": "indirect", "valence_top_at": "X", "conduction_bottom_at": "L", "least_direct_gap_eV": 2.31, "least_direct_gap_at": "near k = (0.65, 0.5, 0.35)", "band_gap_with_spin_orbit_eV": 0.9}, "structure": {"cell": {"a": 10.451}, "sites": [["K", "8c", 0.25, 0.25, 0.25], ["Cu", "4a", 0, 0, 0], ["As", "4b", 0.5, 0.5, 0.5], ["Br", "24e", 0.2467, 0, 0]], "relaxed_in": "r²SCAN+rVV10", "starting_structure": "a guess, made by putting other elements into a known structure and scaling its cell"}, "ground_state": {"method": "r²SCAN+rVV10", "program": "dft", "energy_above_hull_meV_per_atom": 39, "band_gap_eV": 0.27, "magnetic_order": "none"}, "notes_on_the_results": {"notes": ["The gap with spin–orbit coupling is HSE06's, less the 0.02 eV that the coupling takes from the gap in r²SCAN on this structure."]}, "run_times": {"this_property": ["HSE06 single point with band energies (10 atoms, 4×4×4 k-mesh, bands at 1 k-point): 31 s on 16 vCPUs (Intel Xeon).", "HSE06 single point (10 atoms, 4×4×4 k-mesh): 23 s on 16 vCPUs (Intel Xeon).", "r²SCAN single point, 2 runs (10 atoms): 7 s (3×3×3 k-mesh) and 9 s (5×5×5 k-mesh) on 4 vCPUs (Intel Xeon).", "r²SCAN single point with band energies, 3 runs (10 atoms, 5×5×5 k-mesh): from 12 s (bands at 11 k-points) to 16 s (bands at 30 k-points) on 4 vCPUs (Intel Xeon), summing to 42 s.", "r²SCAN+SOC single point with band energies (10 atoms, 4×4×4 k-mesh, with a search for the band edges over many further k-points): 19 s on 16 vCPUs (Intel Xeon).", "Together these used 23 vCPU-minutes.", "Of these, the runs added for a study of the band edges with spin–orbit coupling (methods run: r²SCAN, r²SCAN+SOC) used 8.9 vCPU-minutes.", "A calculation may also rest on runs that weren't added for it."]}}